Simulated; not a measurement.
{"formula": "SrMnBi2", "space_group": "I4/mmm", "property": "orbital make-up of the electronic states", "method": {"name": "r²SCAN+rVV10, with Löwdin's projections of the states", "program": "our DFT code", "known_error": "In our tests on 61 crystals, our DFT code and VASP agreed within 0.05 eV on a centre and 1 point on a share nine times in ten, but another choice of orbitals often changes a share by 10 to 60% of itself, and typically moves a centre by 0.1 eV, or by 0.3 for an early metal's d and 0.7 for a metal's p."}, "notes": ["Our DFT code projects the states on free atoms' orbitals, made orthogonal by Löwdin's method, and our own script averages over energy, so counts and shares are approximate.", "A shell's centre is the mean energy of the middle 80% of its filled states, over all its element's atoms, and its marks are the means around their 10% and 90% points. Its count includes its share of the bonds, so a formally empty shell has one too.", "Energies are from the Fermi level, and states are counted down to −12 eV, or −17 for Bi 6s and Bi 6p. A shell may have gaps between its marks, so its centre is a mean and needn't be a level. Weight in a distant band can pull a mark far out, and the centre too.", "Densities of states are of both spins, and are converged to about 5%, except beside narrow peaks and in dips. Those at the Fermi level are averaged over about 0.1 eV, so beside a steep edge they take in its tail.", "The rest of the states lies in shells that aren't named, such as most elements' outer s, or in no orbital, as between the atoms. Most metals' empty p shells aren't projected on, so their neighbours' counts and shares take in part of that weight.", "The empty d shell of Sr is projected on for the shares, and not for the counts.", "The d shell of Sr is wide enough to take in part of the neighbours' states, so its weight at the Fermi level can be too high.", "These states are calculated without spin–orbit coupling, which would split Bi 6p.", "The remaining notes are on the crystal's structure and ground state.", "A real form can lie above another if it is made at high pressure or temperature. DFT can also misrank two forms, as r²SCAN puts rutile above anatase, and hcp Co above bcc.", "r²SCAN+rVV10 can give a metal moments that are too large, or that the real one lacks, and can choose the wrong order."], "caution": "The crystal's structure or ground state is in some doubt; see the notes after the results.", "values": {"filled_shells": {"Mn 3d": {"electrons_per_atom": 5.5, "centre_eV": -3.88, "lower_mark_eV": -4.6, "upper_mark_eV": -1.9}, "Bi 6s": {"electrons_per_atom": 1.8, "centre_eV": -10.93, "lower_mark_eV": -11.9, "upper_mark_eV": -7.4}, "Bi 6p": {"electrons_per_atom": 4.1, "centre_eV": -2.43, "lower_mark_eV": -4.6, "upper_mark_eV": -0.8}}, "states_at_the_fermi_level_per_eV_per_atom": 0.19, "mean_states_per_eV_per_atom_in_ranges_from_the_fermi_level": {"−1.5 to 0 eV": 0.52, "−0.3 to 0 eV": 0.2, "0 to 0.3 eV": 0.078, "0 to 1.5 eV": 0.67}, "shares_at_the_fermi_level_percent": {"Bi 6p": 53, "Sr 4d": 39, "Mn 3d": 5, "Bi 6s": 1, "the rest": 2}, "states_at_the_fermi_level_per_eV_per_atom_of_its_element": {"Sr 4d": 0.29, "Mn 3d": 0.033, "Bi 6s": 0.005, "Bi 6p": 0.2}}, "structure": {"cell": {"a": 4.54, "c": 23.213}, "sites": [["Sr", "4e", 0, 0, 0.1147], ["Mn", "4d", 0, 0.5, 0.25], ["Bi", "4c", 0, 0.5, 0], ["Bi", "4e", 0, 0, 0.3243]], "relaxed_in": "r²SCAN+rVV10", "starting_structure": "a measured one from the Crystallography Open Database"}, "ground_state": {"method": "r²SCAN+rVV10", "program": "our DFT code", "energy_above_hull_meV_per_atom": 12, "magnetic_order": "antiferromagnetic"}, "notes_on_the_results": {"notes": ["Within 1.5 eV of the Fermi level the density of states, per eV and atom and averaged over about 0.1 eV, is highest (1.62) at +1.40 eV. Within 1.5 eV of the Fermi level it is lowest (0.066) at +0.10 eV.", "The remaining notes are on the crystal's structure and ground state.", "The crystal lies 12 meV per atom above another structure of this formula, one from the Materials Project in space group I4/mmm too but with its atoms arranged differently."]}, "run_times": {"this_property": ["Our DFT code, r²SCAN+rVV10 single point with density of states, 2 runs (8 atoms, 8×8×8 k-mesh, 15×15×15 k-mesh for the density of states, spin-polarised): 90 to 95 s each on 16 vCPUs (AMD EPYC).", "Of these, the runs added for the analysis of the shells (methods run: r²SCAN+rVV10) used 25 vCPU-minutes.", "Of these, the runs added for the analysis of the Fermi level (methods run: r²SCAN+rVV10) used 24 vCPU-minutes.", "A calculation may also rest on runs that weren't added for it."]}}